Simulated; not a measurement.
{"formula": "Ba7TeSe5", "space_group": "Cmcm", "property": "relaxed structure and formation energy", "method": {"name": "r²SCAN+rVV10", "program": "dft"}, "notes": ["A learned potential took the relaxation's first steps, and DFT finished it. No distortion of lower symmetry was looked for, except any that an order of spins or orbitals brings, so the crystal may be unstable against one.", "The states at the Fermi level are averaged over about 0.1 eV.", "A label such as Ba1 counts that element's sites, in the structure's order.", "The formation energy is relative to bcc Ba, trigonal Te and trigonal Se.", "Our list of phases has no other structure of this formula, so none was compared."], "values": {"formation_energy_eV_per_atom": -2.131, "energy_above_hull_meV_per_atom": 37, "cohesive_energy_eV_per_atom": 4.56, "band_gap_eV": 0.0, "states_at_fermi_level_per_eV_per_atom": 0.29, "unenhanced_sommerfeld_coefficient_mJ_per_K2_per_mol_of_atoms": 0.69, "density_g_per_cm3": 4.93, "volume_Å3_per_atom": 38.42, "magnetic_order": "antiferromagnetic", "kind_of_order_is_decided_in_this_method": true, "net_moment_μB_per_formula_unit": 0.0, "formation_energy_with_spin_orbit_eV_per_atom": -2.13, "band_gap_with_spin_orbit_eV": 0.0, "states_at_fermi_level_with_spin_orbit_per_eV_per_atom": 0.29, "dimensions_of_bonding": 3, "is_polar": false, "nearest_neighbours_Å": {"Ba–Se": 3.18, "Ba–Te": 3.53}, "neighbours": {"Ba1": "2 Se at 3.21 Å and 2 Te at 3.53 Å [BaSe₂Te₂, with angles of 83, 106 and 136°]", "Ba2": "5 Se (1 at 3.22, 2 at 3.28 and 2 at 3.29 Å) and 1 Te at 4.38 Å [BaSe₅Te octahedron, uneven bonds]", "Ba3": "3 Se (1 at 3.18 and 2 at 3.25 Å) and 2 Te at 3.62 Å [BaSe₃Te₂ square pyramid]", "Ba4": "6 Se at 3.29 to 3.32 Å [BaSe₆ octahedron]", "Te": "8 Ba (2 at 3.53, 4 at 3.62 and 2 at 4.38 Å)", "Se1, Se2 and Se3": "6 Ba at 3.18 to 3.32 Å"}, "lowest_mixture_of_other_formulas": [{"formula": "BaSe", "space_group": "Fm-3m", "share_of_atoms": 0.769, "formation_energy_eV_per_atom": -2.395, "structure_is_from": "the Materials Project"}, {"formula": "BaTe", "space_group": "Fm-3m", "share_of_atoms": 0.154, "formation_energy_eV_per_atom": -2.114, "structure_is_from": "the Materials Project"}, {"formula": "Ba", "share_of_atoms": 0.077}], "energy_above_that_mixture_meV_per_atom": 37}, "structure": {"cell": {"a": 4.685, "b": 15.407, "c": 27.681}, "sites": [["Ba", "4c", 0, 0.4664, 0.25], ["Ba", "8f", 0, 0.0897, 0.6051], ["Ba", "8f", 0, 0.1773, 0.1752], ["Ba", "8f", 0, 0.3632, 0.5347], ["Te", "4c", 0, 0.7953, 0.25], ["Se", "4a", 0, 0, 0], ["Se", "8f", 0, 0.2731, 0.0734], ["Se", "8f", 0, 0.456, 0.6423]], "relaxed_in": "r²SCAN+rVV10", "before_relaxation": {"source": "a calculated one from the Alexandria database", "space_group": "Cmcm", "cell": {"a": 4.739, "b": 15.582, "c": 28.081}, "sites": [["Ba", "4c", 0, 0.4632, 0.25], ["Ba", "8f", 0, 0.0889, 0.6035], ["Ba", "8f", 0, 0.1767, 0.1743], ["Ba", "8f", 0, 0.363, 0.5348], ["Te", "4c", 0, 0.7926, 0.25], ["Se", "4a", 0, 0, 0], ["Se", "8f", 0, 0.2731, 0.0734], ["Se", "8f", 0, 0.457, 0.6432]]}}, "notes_on_the_results": {"notes": ["The values with spin–orbit coupling rest on a further run, with no atom moved and the spins started along c. All the others leave it out. The coupling's change in the states at the Fermi level is only rough, above all near a band's edge, since its tetrahedra aren't corrected for the bands' curvature.", "The hull is built from a list of measured and predicted phases of these elements, in the same method. Most of those were relaxed by a learned potential and then loosely by DFT, which in a few left the potential's cell as it was. Unlike the crystal, the competing phases and elements weren't searched for opposed orders of spins that no one atom holds, which could lower some of them.", "Through its 0 to 2 Te and 2 to 6 Se, each Ba shares edges with 6 to 12 Ba, and corners with 6 to 12 Ba (Ba–Se/Te–Ba 83 to 180°).", "Each spin is spread over several atoms or lies between them. The spin density's absolute value adds up to 0.89 μB per formula unit, and the moments within atomic spheres, without their signs, to 0.09. The state that counts as parallel spins has a net moment of 0.96 μB per formula unit. DFT often gives a metal weak moments that the real one lacks, so this one's may not be real.", "Another opposed order of its spins, which wasn't relaxed, may lie as low, and would have somewhat different moments and bands."], "on_the_method": {"known_error": "On compounds with a large volume per atom in our tests, it missed measured formation enthalpies by 0.06 eV per atom and volumes by 1.7% on average. Its competing phases and elements may have used any of our builds. Put on one zero, their energies agreed within 0.13 meV per atom in nine of ten, but about one magnetic run in fifty ended in another state."}}, "run_times": {"relaxation_and_ground_state": ["The learned potential PET-MAD, first guess at the structure, which DFT may not use (26 atoms): 18 s on 4 vCPUs (AMD EPYC).", "r²SCAN+rVV10 single point, 7 runs: from 12 s (26 atoms, 48 k-points, light settings) to 58 s (52 atoms, 24 k-points, spin-polarised, light settings) on 16 vCPUs, summing to 3.5 min.", "r²SCAN+rVV10 relaxation, 4 runs (26 atoms): from 41 s (40 k-points, 7 steps) to 1.7 min (96 k-points, spin-polarised, 5 steps) on 16 vCPUs (AMD EPYC), summing to 4.5 min.", "r²SCAN+rVV10 single point, 14 runs (spin-polarised, light settings): from 55 s (26 atoms, 20 k-points) to 6.1 min (52 atoms, 10 k-points) on 4 vCPUs (Intel Xeon), summing to 44 min.", "r²SCAN+rVV10 single point, 12 runs (52 atoms, spin-polarised): from 30 s (24 k-points, light settings) to 8.3 min (54 k-points) on 16 vCPUs (Intel Xeon), summing to 36 min.", "r²SCAN+rVV10 relaxation (52 atoms, 48 k-points, spin-polarised, 4 steps): 14 min on 16 vCPUs (Intel Xeon).", "r²SCAN+rVV10 single point with band energies (52 atoms, 48 k-points, bands at 56 k-points, spin-polarised): 15 min on 16 vCPUs (Intel Xeon).", "r²SCAN+rVV10 single point with density of states (52 atoms, 10 k-points, 80-point k-mesh for the density of states, spin-polarised): 3.6 min on 16 vCPUs (Intel Xeon).", "r²SCAN+rVV10+SOC single point with density of states (52 atoms, 10 k-points, 80-point k-mesh for the density of states): 84 min on 32 vCPUs (Intel Xeon).", "Together these used 68 vCPU-hours."]}}